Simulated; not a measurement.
{"formula": "Tl2CuCdF6", "space_group": "I4/mmm", "property": "Bader charges", "method": {"name": "r²SCAN+U (U = 3 eV on Cu), with Bader's analysis of the density", "program": "our DFT code", "known_error": "In our tests on over 100 crystals, our DFT code's and VASP's mean charges of an element differed by 0.01 e in the median, and by about 0.3 e at most, in perchlorates, where our DFT code's match a calculation with all the electrons."}, "notes": ["A Bader charge is not an oxidation state: in a salt it's usually smaller, and in an alloy it also counts how the atoms share the space.", "Our own script averages the atoms' charges, and gives any maximum of the density on a bond between two like atoms of a non-metal or metalloid to those atoms.", "The values leave out spin–orbit coupling.", "The remaining notes are on the crystal's structure and ground state.", "In our tests on five chlorides and bromides, the gap in r²SCAN with a U was up to 1.5 eV too narrow. We have tested no fluoride, whose gap may be several eV too narrow.", "r²SCAN+U can choose the wrong magnetic order, or give one to a crystal that really has none.", "Where Cu is beyond divalent, the gap and the moments can be false: r²SCAN with a U gave both to LaCuO₃, whose films are paramagnetic metals (Wang et al., arXiv:2504.07369, 2025)."], "values": {"mean_charges_e": {"Tl": 0.89, "Cu": 1.44, "Cd": 1.49, "F": -0.79}, "mean_basin_volumes_Å3": {"Tl": 26.2, "Cu": 8.8, "Cd": 13.5, "F": 13.4}}, "structure": {"cell": {"a": 5.899, "c": 8.902}, "sites": [["Tl", "4d", 0, 0.5, 0.25], ["Cu", "2a", 0, 0, 0], ["Cd", "2b", 0, 0, 0.5], ["F", "4e", 0, 0, 0.2555], ["F", "8h", 0.2311, 0.2311, 0]], "relaxed_in": "r²SCAN+U (U = 3 eV on Cu)", "starting_structure": "a calculated one from the Alexandria database"}, "ground_state": {"method": "r²SCAN+U", "program": "our DFT code", "energy_above_hull_meV_per_atom": 5, "magnetic_order": "antiferromagnetic"}, "run_times": {"this_property": ["Our DFT code, r²SCAN+U single point with Bader charges (20 atoms, 216 k-points, spin-polarised): 57 s on 16 vCPUs (Intel Xeon)."]}}